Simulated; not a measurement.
{"formula": "Y3Ni2Cu4", "space_group": "C2/m", "property": "plasma frequency and Fermi velocity", "method": {"name": "r²SCAN", "program": "The DFT code and BoltzTraP2 26.3.1", "known_error": "In our tests on 28 metals, its plasma frequencies missed the measured ones by 13% in the median and were mostly too high, most of all in the magnets Fe and FeSn, at 1.7 and 2.6 times the measured."}, "notes": ["BoltzTraP2 interpolated the bands from 15594 irreducible k-points. The sums over the Fermi surface are at 300 K, without spin–orbit coupling. The plasma frequency is Drude's, unscreened. All electrons are taken to have one mean free path λ, which isn't calculated. Correlations that make electrons heavier are left out."], "values": {"plasma_frequency_eV": 4.26, "rms_fermi_velocity_1e5_m_per_s": 4.1, "resistivity_times_mean_free_path_1e-16_ohm_m2": 12.3, "lowest_plasma_frequency_eV": 3.59, "highest_plasma_frequency_eV": 4.77, "resistivity_times_mean_free_path_along_best_axis_1e-16_ohm_m2": 10.4, "resistivity_times_mean_free_path_along_worst_axis_1e-16_ohm_m2": 16.4}, "structure": {"cell": {"a": 10.256, "b": 4.093, "c": 8.007, "beta": 107.88}, "sites": [["Y", "2a", 0, 0, 0], ["Y", "4i", 0.3281, 0, 0.3403], ["Ni", "4i", 0.3939, 0, 0.7261], ["Cu", "4i", 0.0498, 0, 0.3833], ["Cu", "4i", 0.2796, 0, 0.9425]], "relaxed_in": "r²SCAN", "starting_structure": "a calculated one from the Alexandria database"}, "ground_state": {"method": "r²SCAN", "program": "dft", "energy_above_hull_meV_per_atom": 26, "magnetic_order": "none"}, "notes_on_the_results": {"notes": ["The plasma frequency is 4.77 eV along b, 4.34 along [10−1] and 3.59 at 16° from [101], with a root mean square of 4.26. On their own k-mesh, these sums have 0.73 states per eV and atom at the Fermi level.", "The resistivity times λ is 10.4 × 10⁻¹⁶ Ω m² along b, 11.7 at 7° from [10−1] and 16.4 at 21° from [101], with a harmonic mean of 12.3."]}, "run_times": {"this_property": ["r²SCAN single point with band energies, 35 runs (9 atoms, 288 k-points): from 13 s (bands at 134 k-points) to 44 s (bands at 974 k-points) on 16 vCPUs (AMD EPYC), summing to 15 min.", "BoltzTraP2, band interpolation and Boltzmann transport, 4 runs (9 atoms): from 4 s (6 bands, 134 irreducible k-points) to 33 s (8 bands, 2,664 irreducible k-points) on 4 vCPUs (Intel Xeon), summing to 50 s.", "BoltzTraP2, band interpolation and Boltzmann transport, 2 runs (9 atoms, 8 bands): 2.2 min (7,677 irreducible k-points) and 15 min (15,594 irreducible k-points) on 32 vCPUs (Intel Xeon).", "Together these used 13 vCPU-hours."]}}